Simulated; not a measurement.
{"formula": "InGa2CrSe6", "space_group": "C2/c", "property": "refractive index and optical absorption", "method": {"name": "r²SCAN by independent particles, moved to HSE06's gap, without excitons, local fields, phonons or spin–orbit coupling", "program": "dft", "known_error": "We have no test on magnets, and in our tests on 54 other crystals with direct gaps over 1.2 eV, it missed the refractive index measured below the gap by 3% on average."}, "notes": ["In a magnet one shift for all transitions is crude, and those within an ion's own shell, which colour many such crystals, are missing.", "Spin–orbit coupling, which is left out, may change the gap and this spectrum.", "HSE06 can open a false gap in a magnetic chalcogenide, pnictide or intermetallic compound of V, Cr, Fe, Co or Ni that is really a metal, or make a real gap far too wide: in one of our tests three times the measured one.", "The onsets share the error of HSE06's gap. In our tests on 44 magnetic insulators of 3d metals, HSE06 missed the measured gap, mostly an edge of absorption, by 0.7 eV on average, and was usually too wide.", "The remaining notes are on the crystal's structure and ground state.", "r²SCAN can choose the wrong magnetic order, or give one to a crystal that really has none."], "caution": "Some of these results are doubtful; see the notes after them.", "values": {"refractive_index_at_long_wavelengths": 3.0, "electronic_permittivity": 8.98, "refractive_index_at_589_nm": 3.48, "refractive_index_at_589_nm_by_polarisation": {"at 4° from a": 3.41, "at 16° from b": 3.49, "at 18° from c": 3.56}, "birefringence_at_long_wavelengths": 0.072, "birefringence_at_589_nm": 0.149, "abbe_number": null, "onset_of_direct_absorption_at_1_per_μm_eV": 1.46, "onset_above_band_gap_eV": 0.28, "onset_of_direct_absorption_at_10_per_μm_eV": 2.03, "direct_absorption_at_589_nm_per_μm": 12, "efficiency_of_an_ideal_solar_cell_0.5_μm_thick_by_direct_absorption_percent": 26.3}, "structure": {"cell": {"a": 12.573, "b": 11.543, "c": 6.694, "beta": 101.84}, "sites": [["In", "4e", 0, 0.2341, 0.25], ["Ga", "8f", 0.1889, 0.0941, 0.7965], ["Cr", "4e", 0, 0.5888, 0.25], ["Se", "8f", 0.109, 0.4206, 0.1172], ["Se", "8f", 0.1291, 0.2704, 0.6197], ["Se", "8f", 0.1313, 0.079, 0.1124]], "relaxed_in": "r²SCAN", "starting_structure": "a calculated one from the Alexandria database"}, "ground_state": {"method": "r²SCAN", "program": "dft", "energy_above_hull_meV_per_atom": 83, "magnetic_order": "antiferromagnetic"}, "notes_on_the_results": {"notes": ["Every transition is moved up by 0.52 eV, which makes the least direct gap 1.23 eV, as in HSE06. The band gap in HSE06 is 1.18 eV, and without phonons nothing is absorbed between the two.", "The transition across r²SCAN's least direct gap is weak: its Kane energy 2|p|²/m is 0.02 eV, as a mean over polarisations. The first transition at that point whose mean Kane energy is 1 eV or more lies 1.90 eV higher.", "Some polarisation reaches 1 per μm at 1.40 eV, and at 1.55 eV all of them do, a spread of 0.15 eV. The first polarisation lies at 36° from b and the last at 31° from c, 85° apart. In between, the strongest absorption falls back to 1.5 per μm, at 1.50 eV.", "Up to 8 eV, the mean ε₂, smoothed by 0.1 eV, has a peak of 8.9 at 4.4 eV.", "Light of 589 nm lies above the direct gap, so the index there is the real part of a complex one, which we haven't tested and which can change fast with the wavelength. The mean index rises by 0.0089 from 656 to 486 nm, for an Abbe number of 277.9, which doesn't count, since the crystal absorbs at or near those wavelengths.", "Sunlight (AM1.5G) offers 40.8 mA/cm² above the band gap of 1.18 eV, of which a film 500 nm thick on a mirror, with no reflection at its front, absorbs 32.3. With only the radiative loss of a perfect absorber with that gap, a film's efficiency would be 26.3%.", "The remaining notes are on the crystal's structure and ground state.", "Without a U, the gap in r²SCAN of a compound with moments on an open d shell can be several times too narrow."]}, "run_times": {"this_property": ["HSE06 single point with band energies (40 atoms, 6 k-points, bands at 3 k-points, spin-polarised): 3.0 min on 32 vCPUs (Intel Xeon).", "r²SCAN single point with independent-particle optics (40 atoms, 48 k-points, 24-point k-mesh for the optics, 492 bands, k·p interpolation between the k-points, spin-polarised): 4.3 min on 16 vCPUs (AMD EPYC).", "r²SCAN single point with independent-particle optics (40 atoms, 48 k-points, 1 k-point for the optics, 78 empty bands, spin-polarised): 5.8 min on 16 vCPUs (AMD EPYC).", "Together these used 4.3 vCPU-hours."]}}